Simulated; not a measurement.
{"guest": "H", "face": "Ir(100)", "about": "H in place of Ir, from the face inwards. That bears on whether it gathers at the face of a growing film of Ir, or is buried in it. The real clean face rebuilds into a denser layer, for which this cell has no room.", "method": "Plane-wave PAW DFT in VASP 6.6.1, with its usual datasets at 450 eV. rev-vdW-DF2 made the structures, from the proposals of the learned potential PET-MAD. RPBE, BEEF-vdW and r²SCAN+rVV10 are single points on those, with all lengths scaled to each one's own lattice. The face is an ideal one, in a small cell with no other defect, and energies are electronic unless they say otherwise. The slab is Ir48, 9.6 Å thick with its lowest 16 atoms held, in a cell of 0.60 nm² by 23.2 Å. Its k-mesh is 3×3 for structures and 5×5 for energies, which are extrapolated from a Gaussian smearing of 0.2 eV, and have a dipole correction. The slab's runs have no spin, and each state was tested for a magnet from one start in rev-vdW-DF2. Against rev-vdW-DF2's, lengths are +0.7% in RPBE, +0.6% in BEEF-vdW, -0.4% in r²SCAN+rVV10. The guest is counted from ½ H2, in the gas, and the atom that it replaces from solid Ir.", "search": "One Ir atom was replaced in each of 3 of its planes. At each site, PET-MAD relaxed 32 starts up to 1.5 Å off the site, and DFT the lowest one or two that stayed within 2.4 Å of it and left the other atoms on theirs. Any structure in which whole planes of the film had slid was set aside, even if lower, since these values are for the unfaulted film. The guest may be lower between the atoms, on top of the face, or where a neighbour has filled the site, none of which is sought here, and nor is any barrier.", "known_errors": ["Our check against measurements, mostly quoted ones, had only lone atoms in pure metals, with no halogen and only two on a lattice site. It added the interstitials' zero-point energies. For the deepest H's energy against the enthalpy of solution in the bulk, in 14 cases (H), rev-vdW-DF2 was off by a mean 0.11 eV (24% of their mean size), and by 21% in the changes between them, which met our mark. The first figure is 42% in RPBE, 52% in BEEF-vdW and 23% in r²SCAN+rVV10. For the face's state against the deepest, beside the enthalpy of segregation, in 15 cases (C, S, Si and H), rev-vdW-DF2 was off by a mean 0.29 eV (23% of their mean size), and by 56% in the changes between them, which missed our mark. The first figure is 25% in RPBE, 25% in BEEF-vdW and 30% in r²SCAN+rVV10. Those on a lattice site were off by 0.70 eV (50%) and 0.75 eV (79%), against measurements that we had marked beforehand as weak.", "In random samples, the differences between a case's states and tops moved by a mean 0.01 eV (1% of their mean size) and at most 0.10 eV, in 174 cases, with two more k-points each way in rev-vdW-DF2. Lone atoms' formation energies then moved by a mean 0.01 eV (1% of their mean size) and at most 0.14 eV, in 171 cases. The Bader charges' grid wasn't tested.", "Our DFT code, a second code with its own datasets, differed on the energies between states and tops by a mean 0.02 eV (1% of their mean size) and at most 0.14 eV, in 122 cases, and in r²SCAN+rVV10 by a mean 0.02 eV (1% of their mean size) and at most 0.15 eV, in 122 cases. It didn't repeat the formation energies.", "On lattice sites, a larger slab moved those differences in rev-vdW-DF2 by a mean 0.11 eV (13% of their mean size) and at most 0.53 eV, in 18 cases, and the formation energies by a mean 0.09 eV (5% of their mean size) and at most 0.59 eV, in 20 cases.", "Between the atoms, a larger slab moved those differences in rev-vdW-DF2 by a mean 0.08 eV (4% of their mean size) and at most 0.37 eV, in 9 cases, and the formation energies by a mean 0.05 eV (4% of their mean size) and at most 0.20 eV, in 9 cases.", "With three times the starts, on the same potential, 1 of 119 states and 1 of 15 tops were new or over 0.05 eV lower."], "sites": [{"site_under_the_outermost_atoms_Å": 0.0, "the_guest_lies": "at the side of the vacancy, whose own cost these energies include", "formation_energy_eV": {"rev-vdW-DF2": 0.91, "RPBE": 0.87, "BEEF-vdW": 0.97, "r²SCAN+rVV10": 0.79, "range": "0.18 eV, 20% of their mean size", "signs": "agree"}, "energy_over_that_at_3.8_Å_eV": {"rev-vdW-DF2": -1.22, "RPBE": -1.1, "BEEF-vdW": -1.22, "r²SCAN+rVV10": -1.22, "range": "0.12 eV, 10% of their mean size", "signs": "agree"}, "in_rev-vdW-DF2": {"move_off_the_site_Å": 1.14, "height_over_the_clean_face's_outermost_atoms_Å": -0.51, "nearest_neighbours_Å": {"Ir": [1.89, 1.89, 1.89]}, "bader_charge_e": -0.06, "largest_move_of_a_film_atom_Å": 0.11, "it_and_its_neighbours_Å": "H 0.00 0.00 -0.51; Ir -0.75 1.18 -1.78; Ir 1.29 1.29 0.01; Ir 1.18 -0.75 -1.78"}}, {"site_under_the_outermost_atoms_Å": 1.8, "the_guest_lies": "at the side of the vacancy, whose own cost these energies include", "formation_energy_eV": {"rev-vdW-DF2": 1.91, "RPBE": 1.76, "BEEF-vdW": 1.94, "r²SCAN+rVV10": 1.76, "range": "0.18 eV, 10% of their mean size", "signs": "agree"}, "energy_over_that_at_3.8_Å_eV": {"rev-vdW-DF2": -0.22, "RPBE": -0.21, "BEEF-vdW": -0.26, "r²SCAN+rVV10": -0.24, "range": "0.05 eV, 22% of their mean size", "signs": "agree"}, "in_rev-vdW-DF2": {"move_off_the_site_Å": 1.25, "height_over_the_clean_face's_outermost_atoms_Å": -2.66, "nearest_neighbours_Å": {"Ir": [1.81, 1.81, 2.0]}, "bader_charge_e": -0.03, "largest_move_of_a_film_atom_Å": 0.14, "it_and_its_neighbours_Å": "H 0.00 0.00 -2.66; Ir 0.68 -1.27 -3.76; Ir -1.27 0.69 -3.76; Ir -1.28 -1.28 -1.81"}}, {"site_under_the_outermost_atoms_Å": 3.8, "the_guest_lies": "at the side of the vacancy, whose own cost these energies include", "formation_energy_eV": {"rev-vdW-DF2": 2.13, "RPBE": 1.97, "BEEF-vdW": 2.19, "r²SCAN+rVV10": 2.0, "range": "0.22 eV, 11% of their mean size", "signs": "agree"}, "in_rev-vdW-DF2": {"move_off_the_site_Å": 1.24, "height_over_the_clean_face's_outermost_atoms_Å": -4.49, "nearest_neighbours_Å": {"Ir": [1.86, 1.86, 1.88]}, "bader_charge_e": -0.04, "largest_move_of_a_film_atom_Å": 0.06, "it_and_its_neighbours_Å": "H 0.00 0.00 -4.49; Ir -1.21 -0.75 -5.70; Ir 0.75 1.21 -5.70; Ir -1.22 1.22 -3.75"}}], "doubts": ["Some of these results are doubtful; see the notes after them."], "notes_on_the_results": {"doubts": ["The state at 0.0 Å isn't the lowest that was found. A structure with the guest over 2.4 Å from the site lies 0.72 eV lower, in rev-vdW-DF2 on the structures' mesh, and such structures weren't sought for themselves.", "The state at 1.8 Å isn't the lowest that was found. A structure with the guest over 2.4 Å from the site lies 0.73 eV lower, in rev-vdW-DF2 on the structures' mesh, and such structures weren't sought for themselves."]}, "run_times": ["rev-vdW-DF2 single points on a crystal at several volumes in VASP (1 atoms): 359 s on 16 vCPUs (AMD EPYC).", "RPBE single points on a crystal at several volumes in VASP (1 atoms): 35 s on 16 vCPUs (AMD EPYC).", "BEEF-vdW single points on a crystal at several volumes in VASP (1 atoms): 226 s on 16 vCPUs (Intel Xeon).", "r²SCAN+rVV10 single points on a crystal at several volumes in VASP (1 atoms): 80 s on 16 vCPUs (AMD EPYC).", "a search with the learned potential PET-MAD, 4 runs (48 atoms): 39 to 80 s each on 16 vCPUs (AMD EPYC).", "rev-vdW-DF2 relaxation of a slab in VASP, with the learned potential PET-MAD choosing the steps, 9 runs (48 atoms): 378 to 1,870 s each on 16 vCPUs (AMD EPYC, Intel Xeon).", "rev-vdW-DF2 single point on a slab in VASP, with Bader's charges by critic2, 5 runs (48 atoms): 240 to 491 s each on 16 vCPUs (AMD EPYC).", "RPBE, BEEF-vdW and r²SCAN+rVV10 single points on a slab in VASP, 4 runs (48 atoms): 2,249 to 3,636 s each on 16 vCPUs (AMD EPYC, Intel Xeon).", "rev-vdW-DF2 test for spin in VASP, 4 runs (48 atoms): 662 to 1,022 s each on 16 vCPUs (AMD EPYC).", "rev-vdW-DF2 relaxation of a molecule, and its single points in four functionals, in VASP (2 atoms): 132 s on 16 vCPUs (AMD EPYC)."]}